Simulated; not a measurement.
{"formula": "CoAsS", "space_group": "Pmn2_1", "property": "point defect", "of": {"defect": "S vacancy"}, "method": {"name": "HSE06 supercell at one k-point, with the atoms held where r²SCAN left them after a search in PBEsol, and corrected for its size", "program": "VASP 6.6.1, with our DFT code for the band gap and the permittivities, and pydefect 0.10.1 for the correction", "known_error": "Seven anion vacancies' levels were 0.5 eV from measured ones on average; those tests had no host whose gap r²SCAN closes."}, "notes": ["Each charge's spin was chosen at a k-point that splits degenerate levels, and in PBEsol unless another came close there, so a higher one may be the true one.", "HSE06 may make the gap of a non-magnetic compound of Co far too wide, as it does pyrite's by over 1 eV, so levels may lie nearer one edge or both than is given."], "caution": "Some of these results are doubtful; see the notes after them.", "structure": {"cell": {"a": 3.467, "b": 4.585, "c": 5.546}, "sites": [["Co", "2a", 0, 0.2388, 0], ["As", "2a", 0, 0.4585, 0.3758], ["S", "2a", 0, 0.0512, 0.6258]], "relaxed_in": "r²SCAN", "starting_structure": "a measured one from the Crystallography Open Database"}, "values": {"host_band_gap_eV": 0.82}, "ground_state": {"method": "r²SCAN", "program": "our DFT code", "energy_above_hull_meV_per_atom": 0, "magnetic_order": "none"}, "notes_on_the_results": {"notes": ["Charges from +2 to −4 were calculated, in a supercell of 60 atoms whose images lie 10.0 Å apart. There, at one mean-value k-point, away from Γ, VASP relaxed 19 defect structures with PBEsol, and then, with r²SCAN, the best at each charge that the defect held. A relaxation stops, often at its first step in the second functional, once it is predicted to gain under 4 meV more in the first or 8 meV in the second, and that gain is counted. One that runs out of steps may have up to 50 meV left. The size correction (after Kumagai and Oba) uses a static permittivity of 20 to 23 by axis. That permittivity may not be converged.", "VASP then ran HSE06 on three of the defect's structures and on the perfect cell, with the atoms held. Those are the states that were stable in r²SCAN or might become so, and the hybrid hasn't tested any other charge. The valence-band top is the perfect cell's highest level, moved by r²SCAN's step from its k-point to the true top, and the gap of 0.8 eV is HSE06's by our DFT code.", "A charge of −2 isn't counted, since its last carriers may belong to the host, and stay near the defect only in so small a cell. But it may be a real state of the defect.", "As the Fermi level rises through the gap, the defect's charge seems to go from 0 to −1, then −2. (0/−1) isn't settled, and came out 0.16 eV above the valence-band top and 0.66 eV below the conduction-band bottom. (−1/−2) isn't settled, and came out 0.51 eV above the valence-band top and 0.31 eV below the conduction-band bottom. No positive state was found to be stable in the gap.", "Counting from the valence-band top, the study from r²SCAN's energies, in the same gap, has (0/−1) at 0.24 eV.", "At a charge of 0, its 3 nearest Co (at first 2.25 to 2.29 Å away) move about 0.05 Å outwards, and its nearest As (at first 2.33 Å away) moves about 0.2 Å inwards. At a charge of −1, with one unpaired electron and 45% of the atoms' spin on three Co, its 3 nearest Co (at first 2.25 to 2.29 Å away) move about 0.05 Å outwards, and its nearest As (at first 2.33 Å away) moves about 0.25 Å inwards. At a charge of −2, with two unpaired electrons and 57% of the atoms' spin on four Co, its 3 nearest Co (at first 2.25 to 2.29 Å away) move about 0.05 Å outwards, and its nearest As (at first 2.33 Å away) moves about 0.3 Å inwards.", "At a charge of −1 the host's own atoms have taken moments in the hybrid, which the runs without spin lack. That can make it far too stable, so these levels and energies can't be trusted.", "In r²SCAN the crystal's bands meet or nearly do, so its step to the valence-band top is rough.", "The remaining notes are on the crystal's structure and ground state.", "The crystal's relaxation began in space group P2_1 with 6 atoms in the primitive cell, and ended within 0.03 Å of the higher symmetry of space group Pmn2_1.", "In r²SCAN, a gap as narrow as this crystal's is often half the real one, or less."]}, "run_times": {"this_property": ["Our DFT code, r²SCAN single point (6 atoms, 96 k-points): 7 s on 4 vCPUs (AMD EPYC).", "Our DFT code, HSE06 single point with band energies (6 atoms, 192 k-points, bands at 5 k-points): 79 s on 16 vCPUs (AMD EPYC).", "Our DFT code, HSE06 single point (6 atoms, 192 k-points): 46 s on 16 vCPUs (AMD EPYC).", "Our DFT code, r²SCAN single point with band energies (6 atoms, 250 k-points, bands at 4 k-points): 9 s on 4 vCPUs (AMD EPYC).", "Our DFT code, r²SCAN DFPT Γ-point phonons, permittivity and Born charges with their ground state (6 atoms, 240 k-points, further k-points of its own for the field's response): 31 s on 16 vCPUs (AMD EPYC).", "pydefect, finite-size charge corrections, 22 runs: 2 to 4 s each on 4 vCPUs (AMD EPYC), summing to 60 s.", "Its runs, timed or not, include those on the perfect crystal, and the semilocal search for the defect's structures."]}}